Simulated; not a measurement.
{"formula": "SrMg2MoN4", "space_group": "Pmn2_1", "property": "Bader charges", "method": {"name": "r²SCAN, with Bader's analysis of the density", "program": "our DFT code", "known_error": "In our tests on over 100 crystals, our DFT code's and VASP's mean charges of an element differed by 0.01 e in the median, and by about 0.3 e at most, in perchlorates, where our DFT code's match a calculation with all the electrons."}, "notes": ["Sites are numbered by element in the order of the structure's list, and are given only where an element's atoms differ by 0.05 e or more.", "A Bader charge is not an oxidation state: in a salt it's usually smaller, and in an alloy it also counts how the atoms share the space.", "Our own script averages the atoms' charges, and gives any maximum of the density on a bond between two like atoms of a non-metal or metalloid to those atoms.", "The remaining notes are on the crystal's structure and ground state.", "The gap in r²SCAN is typically 20 to 30% too narrow, by our tests."], "structure": {"cell": {"a": 7.458, "b": 5.736, "c": 5.467}, "sites": [["Sr", "2a", 0, 0.1821, 0], ["Mg", "4b", 0.2467, 0.3286, 0.4843], ["Mo", "2a", 0, 0.8035, 0.4766], ["N", "2a", 0, 0.1313, 0.5218], ["N", "2a", 0, 0.7565, 0.1394], ["N", "4b", 0.2009, 0.6647, 0.6103]], "relaxed_in": "r²SCAN", "starting_structure": "a calculated one from the Alexandria database"}, "values": {"mean_charges_e": {"Sr": 1.5, "Mg": 1.7, "Mo": 2.22, "N": -1.78}, "charges_of_unlike_sites_e": {"N1": -1.82, "N2": -1.76, "N3": -1.77}, "mean_basin_volumes_Å3": {"Sr": 17.7, "Mg": 5.6, "Mo": 11.8, "N": 19.1}}, "ground_state": {"method": "r²SCAN", "program": "our DFT code", "energy_above_hull_meV_per_atom": 25, "magnetic_order": "none"}, "run_times": {"this_property": ["Our DFT code, r²SCAN single point with Bader charges (16 atoms, 160 k-points): 29 s on 4 vCPUs (AMD EPYC)."]}}